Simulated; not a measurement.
{"material": "amorphous SiO₂/largely crystalline HfO₂ with an oxide layer of 75% B and 25% Ce", "family": "dipole layers between amorphous silica and largely crystalline hafnia", "design": {"dopant": "B", "codopant": "Ce", "share": 25}, "added_cations_1e14_per_cm2": {"B": 5.44, "Ce": 1.81}, "method": "Learned potentials made this structure. NEP89 quenched the two films, and PET-MAD relaxed them, and then, with every mass set to 25 u, melted the middle of the stack at 5000 K, held it at 3200 K for 4.5 ps, cooled it to 1400 K in 9 ps and then to 100 K, and relaxed it. r²SCAN at 500 eV (PAW, Γ point, dipole correction) then relaxed it for up to 12 steps, towards 0.12 eV/Å. Atoms tagged 0 stayed where the potentials put them, and those tagged 2 moved as one body. The undoped stacks' and crystalline oxides' values were calculated beforehand in the DFT code, with the same PAW files. A threshold shift is the vacuum step of a blank, which is the same stack with a layer of HfO₂, less this stack's.", "check_against_measurements": "This method missed its check: for six elements, differences between mean shifts were 0.32 V off, where 0.25 was allowed and predicting no change gives 0.44. That supports a large change's direction, and not its size. The other quantities are unchecked. No measured shift was compared for B. No measured shift was compared for Ce.", "limits": "There is no silicon channel, gate metal or fixed charge, and the layer was put at the interface by hand. The potentials have no explicit long-range electrostatics. PET-MAD's energies favour large dipoles more than r²SCAN's do, so it probably exaggerates differences between layers. The slab's free faces can set its gap. The melt's height is fixed by an assumed volume for each oxide, which the added thickness mostly repeats.", "note": "This is one small glass. Its step scatters from glass to glass by 0.6 to 1.2 V, depending on the layer, so only the mean of many is a prediction. A state's shares are as the DFT code divides it among the atoms, and another division would give other shares.", "zero_of_the_shifts": "The blank only adds HfO₂ to HfO₂, which should shift nothing, yet its vacuum step lies 0.26 ± 0.05 V from that of the stack with no layer, for an unknown cause. So the zero of these shifts is unsure by about that much, and those from the blank were mostly more negative than the measured ones.", "threshold_shift_of_all_cells_V": {"mean": -0.508, "standard_error": 0.073, "cells": 122, "mean_from_the_stack_with_no_layer": -0.241}, "r2SCAN": {"vacuum_step_hafnia_less_silica_eV": -0.794, "slab_gap_eV": 1.402, "highest_filled_state_shares": {"Si": 0.0, "O": 0.95, "Hf": 0.05, "Ce": 0.0, "B": 0.0}, "lowest_empty_state_shares": {"Si": 0.0, "O": 0.03, "Hf": 0.0, "Ce": 0.97, "B": 0.0}, "threshold_shift_V": -1.058, "largest_force_left_eV_per_angstrom": 0.086, "dopants": {"B": {"effective_coordination_number": 2.98, "oxygen_bond_angstrom": 1.372, "share_of_its_oxygens_on_Si": 0.12, "share_of_its_oxygens_on_Hf": 0.76}, "Ce": {"effective_coordination_number": 3.95, "oxygen_bond_angstrom": 2.173, "share_of_its_oxygens_on_Si": 0.2, "share_of_its_oxygens_on_Hf": 0.7}}, "Si_O_Si_bridges": 45, "oxygens_on_one_Si": 6, "O_O_bonds": 0}, "structure_from_the_learned_potentials": {"cell_angstrom": [10.5, 10.5, 29.0], "elements": "Si Si Si O O O O O Si O O O O O O O O O Si O Si O O O Si O O O O O Si O Si O O Si Si O Si Si Si O O O Si O O O Si O O Si O Si Si O O O O O O O O Si O O O Si Si O Si Si Hf O O Hf Hf O Hf O O O O O O Hf O Hf O Hf Hf O O Hf Hf O O O O Hf O O Hf O O O O Hf Hf Hf O Hf O O O O O Hf O O O O O Hf O Hf Hf O Hf O O O Hf O Hf O O O O O Hf O O O O Ce O B B O Ce O O B O O O O B B O O B O O", "tags": "101000110010010110110100101010110101100011110110011011010001100101011000122122212221121222221212122211121121112211112121112121221111222221211121111111111111111111111", "positions_angstrom": [[4.54, 7.981, 11.495], [5.356, 6.507, 5.938], [5.528, 1.672, 9.294], [4.18, 5.397, 5.777], [1.628, 4.806, 5.706], [1.114, 8.47, 7.872], [4.654, 2.511, 10.371], [4.354, 3.84, 12.631], [8.049, 5.33, 6.15], [6.78, 2.412, 8.603], [6.508, 9.84, 14.311], [6.089, 2.103, 6.086], [2.906, 4.525, 8.001], [3.349, 1.37, 12.356], [0.042, 10.028, 6.073], [7.709, 2.968, 11.357], [4.477, 6.521, 12.272], [6.75, 5.894, 5.345], [2.835, 5.623, 9.157], [5.497, 8.909, 12.403], [1.043, 8.726, 6.28], [5.235, 7.962, 10.003], [2.514, 9.02, 5.721], [9.442, 9.755, 8.406], [0.618, 1.995, 9.495], [4.476, 9.098, 7.624], [3.01, 8.473, 11.416], [7.927, 3.803, 6.658], [1.405, 10.18, 12.657], [8.487, 1.21, 6.855], [8.972, 3.645, 10.599], [1.465, 0.98, 10.422], [0.017, 8.71, 9.03], [8.874, 8.812, 13.821], [3.513, 2.834, 6.064], [1.754, 1.134, 12.033], [8.042, 10.204, 13.849], [0.571, 7.324, 5.62], [4.574, 1.642, 6.437], [4.758, 7.742, 8.458], [4.571, 2.338, 11.987], [9.602, 2.289, 9.969], [6.422, 0.707, 10.296], [5.9, 1.73, 12.628], [0.358, 5.767, 6.058], [1.376, 3.399, 9.88], [0.669, 8.998, 10.453], [5.62, 6.753, 7.521], [9.351, 6.058, 8.584], [1.443, 5.853, 9.989], [8.759, 4.813, 9.487], [4.083, 9.208, 6.043], [3.919, 5.078, 10.244], [1.081, 4.589, 10.972], [9.804, 0.37, 7.277], [9.61, 7.4, 9.378], [4.896, 7.964, 5.319], [0.142, 5.61, 7.679], [4.504, 1.344, 8.042], [8.114, 0.388, 12.348], [2.168, 4.904, 12.192], [0.369, 1.413, 7.982], [4.37, 0.25, 5.62], [3.785, 5.144, 11.835], [9.456, 5.36, 5.323], [0.826, 7.621, 12.798], [3.315, 7.041, 8.625], [1.458, 8.759, 11.846], [7.136, 1.422, 11.614], [8.207, 6.273, 7.47], [3.06, 4.377, 6.378], [7.349, 2.369, 7.067], [4.678, 4.331, 19.645], [9.918, 5.201, 23.625], [6.422, 8.008, 23.68], [8.47, 0.059, 19.4], [1.172, 9.159, 23.249], [9.92, 10.451, 23.626], [8.169, 3.908, 23.254], [6.556, 0.757, 19.686], [1.17, 7.689, 21.859], [1.168, 5.165, 21.667], [2.919, 5.201, 23.62], [0.916, 1.616, 17.702], [8.82, 5.766, 14.587], [2.92, 1.326, 22.15], [1.073, 2.428, 12.673], [8.172, 9.158, 23.254], [6.417, 2.758, 23.681], [6.419, 1.322, 22.156], [1.169, 3.909, 23.249], [8.168, 2.438, 21.867], [4.686, 2.435, 18.975], [2.921, 6.575, 22.151], [8.448, 4.81, 19.614], [4.678, 10.414, 21.668], [6.368, 6.092, 19.992], [2.921, 8.011, 23.676], [4.675, 5.166, 21.669], [4.67, 3.909, 23.251], [2.781, 1.239, 20.114], [9.731, 9.673, 17.792], [2.92, 7.994, 18.193], [8.171, 7.688, 21.865], [4.419, 8.703, 14.481], [10.332, 3.962, 19.312], [8.169, 5.162, 21.67], [10.022, 7.31, 14.285], [9.403, 7.622, 18.281], [1.15, 2.331, 19.499], [4.672, 7.69, 21.862], [9.918, 1.323, 22.153], [0.28, 10.269, 15.777], [9.965, 1.234, 20.078], [9.358, 3.61, 15.615], [2.553, 3.944, 19.554], [8.169, 10.413, 21.671], [2.115, 0.398, 16.446], [6.419, 5.199, 23.628], [8.342, 5.896, 18.002], [4.579, 5.19, 17.861], [10.2, 7.987, 16.219], [1.168, 10.414, 21.667], [9.728, 1.751, 16.156], [9.923, 8.011, 23.677], [4.376, 0.247, 19.326], [4.674, 9.159, 23.251], [1.168, 2.438, 21.86], [1.304, 5.634, 19.448], [4.386, 7.619, 16.662], [2.703, 10.07, 18.216], [2.98, 6.612, 20.006], [6.421, 6.573, 22.154], [4.67, 2.44, 21.861], [9.919, 6.574, 22.152], [6.42, 10.449, 23.629], [2.921, 10.452, 23.619], [8.386, 1.492, 17.775], [2.918, 2.761, 23.674], [5.154, 0.515, 17.345], [6.473, 2.152, 17.981], [4.626, 8.724, 19.137], [9.92, 2.761, 23.678], [9.848, 6.389, 20.038], [3.695, 1.284, 15.572], [6.26, 7.32, 18.154], [1.149, 2.015, 15.331], [5.491, 9.146, 13.757], [10.218, 9.329, 16.56], [2.6, 8.884, 16.012], [2.126, 3.529, 14.369], [7.565, 8.113, 17.011], [0.52, 5.116, 14.704], [3.854, 8.415, 15.679], [3.308, 4.424, 15.943], [8.145, 8.614, 19.465], [6.818, 3.691, 19.232], [5.769, 2.402, 16.136], [9.69, 4.773, 14.975], [3.394, 5.148, 17.077], [2.325, 5.888, 17.554], [8.569, 0.812, 14.893], [4.87, 1.394, 16.255], [10.08, 4.431, 11.551], [0.944, 7.61, 18.611]]}, "structure_after_r2SCAN": {"cell_angstrom": [10.5, 10.5, 29.0], "elements": "Si Si Si O O O O O Si O O O O O O O O O Si O Si O O O Si O O O O O Si O Si O O Si Si O Si Si Si O O O Si O O O Si O O Si O Si Si O O O O O O O O Si O O O Si Si O Si Si Hf O O Hf Hf O Hf O O O O O O Hf O Hf O Hf Hf O O Hf Hf O O O O Hf O O Hf O O O O Hf Hf Hf O Hf O O O O O Hf O O O O O Hf O Hf Hf O Hf O O O Hf O Hf O O O O O Hf O O O O Ce O B B O Ce O O B O O O O B B O O B O O", "tags": "101000110010010110110100101010110101100011110110011011010001100101011000122122212221121222221212122211121121112211112121112121221111222221211121111111111111111111111", "positions_angstrom": [[4.553, 7.992, 11.486], [5.356, 6.507, 5.938], [5.524, 1.675, 9.29], [4.18, 5.397, 5.777], [1.628, 4.806, 5.706], [1.114, 8.47, 7.872], [4.646, 2.508, 10.367], [4.376, 3.854, 12.612], [8.049, 5.33, 6.15], [6.78, 2.412, 8.603], [6.533, 9.852, 14.283], [6.089, 2.103, 6.086], [2.906, 4.525, 8.001], [3.336, 1.402, 12.363], [0.042, 10.028, 6.073], [7.698, 2.968, 11.338], [4.466, 6.533, 12.262], [6.75, 5.894, 5.345], [2.839, 5.623, 9.155], [5.537, 8.916, 12.365], [1.043, 8.726, 6.28], [5.245, 7.953, 9.994], [2.514, 9.02, 5.721], [9.442, 9.755, 8.406], [0.615, 1.994, 9.491], [4.476, 9.098, 7.624], [3.03, 8.51, 11.404], [7.927, 3.803, 6.658], [1.411, 10.192, 12.644], [8.487, 1.21, 6.855], [8.97, 3.644, 10.594], [1.478, 0.987, 10.408], [0.017, 8.71, 9.03], [8.889, 8.814, 13.768], [3.513, 2.834, 6.064], [1.751, 1.146, 12.019], [8.063, 10.206, 13.811], [0.571, 7.324, 5.62], [4.574, 1.642, 6.437], [4.758, 7.742, 8.458], [4.57, 2.345, 11.984], [9.601, 2.286, 9.969], [6.408, 0.702, 10.286], [5.897, 1.725, 12.616], [0.358, 5.767, 6.058], [1.362, 3.406, 9.858], [0.675, 9.006, 10.448], [5.62, 6.753, 7.521], [9.351, 6.058, 8.584], [1.449, 5.852, 9.987], [8.763, 4.813, 9.481], [4.083, 9.208, 6.043], [3.932, 5.081, 10.231], [1.078, 4.583, 10.96], [9.804, 0.37, 7.277], [9.613, 7.398, 9.377], [4.896, 7.964, 5.319], [0.142, 5.61, 7.679], [4.504, 1.344, 8.042], [8.121, 0.39, 12.312], [2.18, 4.892, 12.166], [0.369, 1.413, 7.982], [4.37, 0.25, 5.62], [3.795, 5.15, 11.82], [9.456, 5.36, 5.323], [0.86, 7.619, 12.777], [3.315, 7.041, 8.625], [1.475, 8.772, 11.835], [7.129, 1.421, 11.597], [8.207, 6.273, 7.47], [3.06, 4.377, 6.378], [7.349, 2.369, 7.067], [4.732, 4.337, 19.554], [9.97, 5.179, 23.534], [6.474, 7.986, 23.589], [8.518, 0.049, 19.323], [1.224, 9.137, 23.158], [9.972, 10.429, 23.535], [8.221, 3.887, 23.163], [6.605, 0.746, 19.591], [1.222, 7.667, 21.768], [1.22, 5.143, 21.576], [2.971, 5.18, 23.529], [0.965, 1.612, 17.625], [8.818, 5.745, 14.503], [2.972, 1.304, 22.059], [1.049, 2.443, 12.629], [8.224, 9.136, 23.162], [6.469, 2.737, 23.59], [6.471, 1.3, 22.064], [1.222, 3.887, 23.157], [8.22, 2.416, 21.776], [4.739, 2.44, 18.894], [2.973, 6.554, 22.059], [8.492, 4.809, 19.52], [4.73, 10.393, 21.577], [6.408, 6.07, 19.893], [2.973, 7.99, 23.585], [4.727, 5.144, 21.578], [4.722, 3.887, 23.16], [2.828, 1.234, 20.017], [9.796, 9.674, 17.733], [2.957, 7.985, 18.149], [8.223, 7.666, 21.773], [4.457, 8.695, 14.428], [10.377, 3.962, 19.227], [8.221, 5.14, 21.579], [10.028, 7.304, 14.24], [9.446, 7.619, 18.212], [1.201, 2.325, 19.423], [4.725, 7.668, 21.771], [9.97, 1.301, 22.062], [0.308, 10.274, 15.702], [10.018, 1.225, 19.99], [9.422, 3.612, 15.561], [2.606, 3.947, 19.461], [8.221, 10.391, 21.58], [2.156, 0.384, 16.369], [6.471, 5.177, 23.536], [8.391, 5.905, 17.913], [4.612, 5.196, 17.765], [10.248, 7.992, 16.146], [1.22, 10.393, 21.575], [9.769, 1.742, 16.1], [9.975, 7.989, 23.585], [4.422, 0.236, 19.243], [4.726, 9.137, 23.16], [1.22, 2.416, 21.768], [1.346, 5.622, 19.354], [4.39, 7.611, 16.595], [2.74, 10.053, 18.134], [3.028, 6.613, 19.908], [6.473, 6.551, 22.063], [4.723, 2.418, 21.77], [9.971, 6.552, 22.061], [6.472, 10.427, 23.538], [2.973, 10.43, 23.528], [8.436, 1.484, 17.706], [2.97, 2.74, 23.583], [5.194, 0.505, 17.266], [6.516, 2.138, 17.897], [4.685, 8.723, 19.05], [9.972, 2.739, 23.587], [9.887, 6.384, 19.948], [3.73, 1.283, 15.506], [6.298, 7.315, 18.027], [1.196, 2.007, 15.258], [5.525, 9.152, 13.72], [10.26, 9.332, 16.495], [2.608, 8.885, 15.904], [2.107, 3.564, 14.33], [7.637, 8.133, 16.924], [0.54, 5.179, 14.679], [3.863, 8.408, 15.612], [3.353, 4.462, 15.833], [8.177, 8.604, 19.381], [6.871, 3.704, 19.096], [5.832, 2.368, 16.037], [9.712, 4.787, 14.922], [3.438, 5.162, 16.986], [2.352, 5.869, 17.468], [8.602, 0.816, 14.841], [4.915, 1.377, 16.172], [10.079, 4.436, 11.543], [0.988, 7.6, 18.53]]}, "run_times": ["melt and quench of 2 cells with the learned potential PET-MAD, 64 runs (165 atoms): 2,127 to 4,550 s each on 4 vCPUs (AMD EPYC, Intel Xeon).", "r²SCAN relaxation, 126 runs (165 atoms): 375 to 9,217 s each on 16 vCPUs (AMD EPYC, Intel Xeon).", "HSE06 single point, 3 runs (165 atoms): 893 to 955 s each on 16 vCPUs (Intel Xeon).", "r²SCAN relaxation, with no result as it passed its time limit: 21,604 s on 16 vCPUs (Intel Xeon)."]}